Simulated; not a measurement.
{"formula": "Ca3SiO5", "space_group": "R3m", "property": "point defect", "of": {"defect": "O vacancy", "site": ["O", "3a", 0, 0, 0.9413]}, "method": {"name": "r²SCAN supercell at one k-point, searched from several starting structures in PBEsol, corrected for its size, and set against HSE06's band edges", "program": "VASP 6.6.1, with our DFT code for the band edges and the permittivity, and pydefect 0.10.1 for the correction", "known_error": "Seven anion vacancies' levels were 0.6 eV from measured ones on average; formation energies were 0.5 eV off for Schottky and Frenkel pairs, nearly all in halides, and a like calculation of neutral oxygen vacancies was 0.8 eV off."}, "notes": ["The remaining notes are on the crystal's structure and ground state.", "The gap in r²SCAN is typically 20 to 30% too narrow, by our tests."], "caution": "Some of these results are doubtful; see the notes after them.", "structure": {"cell": {"a": 7.028, "c": 25.459}, "sites": [["Ca", "9b", 0.158, 0.842, 0], ["Ca", "9b", 0.1745, 0.8255, 0.5463], ["Ca", "9b", 0.1749, 0.8251, 0.7792], ["Si", "3a", 0, 0, 0.2274], ["Si", "3a", 0, 0, 0.4492], ["Si", "3a", 0, 0, 0.6609], ["O", "3a", 0, 0, 0.0656], ["O", "3a", 0, 0, 0.2909], ["O", "3a", 0, 0, 0.3862], ["O", "3a", 0, 0, 0.5955], ["O", "3a", 0, 0, 0.8141], ["O", "3a", 0, 0, 0.9413], ["O", "9b", 0.1256, 0.8744, 0.6833], ["O", "9b", 0.2061, 0.7939, 0.8747], ["O", "9b", 0.2084, 0.7916, 0.1393]], "relaxed_in": "r²SCAN", "starting_structure": "a calculated one from the Materials Project"}, "values": {"host_band_gap_eV": 5.29, "stable_charges": [2, 1, 0], "further_charges_may_be_stable": true, "transition_levels": [{"charges": "+2/+1", "above_valence_band_eV": 3.55, "below_conduction_band_eV": 1.74}, {"charges": "+1/0", "above_valence_band_eV": 4.35, "below_conduction_band_eV": 0.94}], "formation_energy_with_fermi_level_at_valence_band_top_eV": {"+2": -6.39, "+1": -2.84, "0": 1.51}, "formation_energy_with_fermi_level_in_mid_gap_eV": -1.1, "growth_for_these_energies": {"favours_the_defect": "most", "chemical_potentials_from_elements_at_0_K_eV": {"O": -5.2}, "in_equilibrium_with": ["the phases into which the crystal would decompose, in its place", "solid CaO from the Materials Project", "solid CaSi₂ from the Materials Project"]}, "opposite_growth": {"chemical_potentials_from_elements_at_0_K_eV": {"O": -1.1}, "in_equilibrium_with": ["the phases into which the crystal would decompose, in its place", "O₂ gas at 1000 K and 1 bar"], "adds_to_formation_energy_eV": 4.09}, "unpaired_electrons": {"+2": 0, "+1": 1, "0": 0}, "capture_of_a_carrier": {"charge_before": 1, "captures": "hole", "zero_phonon_line_eV": 3.55, "relaxation_energy_eV": 1.54, "mean_phonon_energy_meV": 49, "huang_rhys_factor": 31.8, "classical_barrier_to_nonradiative_capture_eV": 0.65, "emission_peak_if_radiative_eV": 2.01, "emission_width_at_300_K_eV": 0.75}}, "ground_state": {"method": "r²SCAN", "program": "our DFT code", "energy_above_hull_meV_per_atom": 60, "magnetic_order": "none"}, "notes_on_the_results": {"notes": ["The perfect crystal gains by a distortion that a defect or a carrier set off in another calculation, so it is probably unstable at 0 K, and these numbers are for the undistorted form.", "Charges from +2 to 0 were calculated, in a supercell of 108 atoms whose images lie 11.7 Å apart. There, at one mean-value k-point, away from Γ, VASP relaxed eight defect structures with PBEsol, and then, with r²SCAN, the best at each charge that the defect held. A relaxation stops, often at its first step in the second functional, once it is predicted to gain under 4 meV more in the first or 8 meV in the second, and that gain is counted. One that runs out of steps may have up to 50 meV left. The size correction (after Kumagai and Oba) uses a static permittivity of 11.5 to 16.6 by axis. Of the nine sites that O has, only three were calculated.", "Aligned by the mean electrostatic potential, HSE06's valence-band top lies 0.73 eV below r²SCAN's, and its conduction-band bottom 0.28 eV above r²SCAN's, whose gap is 4.27 eV with the supercell's settings. Unless it is said below, a deep level stays put while those edges move, so its depth changes by that edge's shift.", "At a charge of +2, its 6 nearest Ca (at first 2.43 to 2.49 Å away) move about 0.25 Å outwards. At a charge of +1, with one unpaired electron, its 6 nearest Ca (at first 2.43 to 2.49 Å away) move about 0.2 Å outwards. At a charge of 0, its 6 nearest Ca (at first 2.43 to 2.49 Å away) move about 0.1 Å outwards.", "These energies put the crystal 60 meV per atom above its competing phases of other formulas, so it is taken as level with them, which narrows the chemical potentials' range or fixes them.", "At a charge of +1 the defect can capture a hole from the valence-band top, which frees 3.55 eV. The atoms then move, by 3.9 amu^½ Å in mass-weighted distance, and give 1.54 eV to phonons, so the emission peaks at 2.01 eV. Of that relaxation, 0.52 eV is the correction for the cell's size, mostly for the ions' polarisation beyond it. The motion and its forces are only those within the cell. By the forces that set off that motion, the phonons' mean energy is 49 meV, and so the Huang–Rhys factor is 32. That makes the band 0.64 eV wide at half its height in the cold, and 0.75 eV at 300 K. The two states' parabolas cross 0.65 eV up, which is the classical barrier to capture without light. Any error in HSE06's gap passes into these energies. Stiff modes rule the phonons' mean energy, so the Huang–Rhys factor is a lower bound. In our tests in GaN, this method's emission peaks were 0.15 to 0.9 eV too low.", "It didn't settle on every site, so a lower one may have been missed. No run was made at a negative charge, since the search stops where PBEsol shows no level of the defect's own for more electrons, so such a state isn't ruled out.", "O₂ is taken as no richer than at 1000 K and 1 bar, and all else is at 0 K. With the Fermi level less than 3.19 eV above the valence-band top its energy is below zero, so it would form until it had pushed the Fermi level back. No growth is in equilibrium with so unstable a crystal. Its own atoms' chemical potentials are on average 0.06 eV higher than those that are used, and one element's may be several times that, which would shift the formation energies, but not the levels.", "HSE06 often makes so wide a gap too narrow, by a few tenths of an eV or, in the widest, by over 2 eV, so levels may lie further from one edge or both than is given, and one just inside the true gap may be missed. The edges' error also passes into the formation energies of charged states, and of those with a shallow or localised carrier.", "The remaining notes are on the crystal's structure and ground state.", "Another structure of this formula, one from the Materials Project in space group P-1, lies 44 meV per atom below the crystal."]}, "run_times": {"this_property": ["Our DFT code, r²SCAN single point (27 atoms, 36 k-points): 14 s on 4 vCPUs (AMD EPYC).", "Our DFT code, HSE06 single point (27 atoms, 16 k-points): 39 s on 16 vCPUs (AMD EPYC).", "Our DFT code, r²SCAN single point with band energies (27 atoms, 4×4×4 k-mesh, bands at 4 k-points): 22 s on 4 vCPUs (AMD EPYC).", "Our DFT code, r²SCAN DFPT Γ-point phonons, permittivity and Born charges with their ground state (27 atoms, 36 k-points, further k-points of its own for the field's response): 64 s on 16 vCPUs (AMD EPYC).", "pydefect, finite-size charge corrections, 10 runs: 2 to 4 s each on 4 vCPUs (AMD EPYC), summing to 28 s.", "Its runs, timed or not, include those on the perfect crystal, and any on an element, but not those behind its hull of competing phases."]}}